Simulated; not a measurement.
{"material": "amorphous SiO₂/largely crystalline HfO₂ with an oxide layer of 75% V and 25% La", "family": "dipole layers between amorphous silica and largely crystalline hafnia", "design": {"dopant": "La", "codopant": "V", "share": 75}, "added_cations_1e14_per_cm2": {"La": 1.81, "V": 5.44}, "method": "Learned potentials made this structure. NEP89 quenched the two films, and PET-MAD relaxed them, and then, with every mass set to 25 u, melted the middle of the stack at 5000 K, held it at 3200 K for 4.5 ps, cooled it to 1400 K in 9 ps and then to 100 K, and relaxed it. r²SCAN at 500 eV (PAW, Γ point, dipole correction) then relaxed it for up to 12 steps, towards 0.12 eV/Å. Atoms tagged 0 stayed where the potentials put them, and those tagged 2 moved as one body. The undoped stacks' and crystalline oxides' values were calculated beforehand in the DFT code, with the same PAW files. A threshold shift is the vacuum step of a blank, which is the same stack with a layer of HfO₂, less this stack's.", "check_against_measurements": "This method missed its check: for six elements, differences between mean shifts were 0.32 V off, where 0.25 was allowed and predicting no change gives 0.44. That supports a large change's direction, and not its size. The other quantities are unchecked. No measured shift was compared for V.", "limits": "There is no silicon channel, gate metal or fixed charge, and the layer was put at the interface by hand. The potentials have no explicit long-range electrostatics. PET-MAD's energies favour large dipoles more than r²SCAN's do, so it probably exaggerates differences between layers. The slab's free faces can set its gap. The melt's height is fixed by an assumed volume for each oxide, which the added thickness mostly repeats.", "note": "This is one small glass. Its step scatters from glass to glass by 0.6 to 1.2 V, depending on the layer, so only the mean of many is a prediction. A state's shares are as the DFT code divides it among the atoms, and another division would give other shares.", "zero_of_the_shifts": "The blank only adds HfO₂ to HfO₂, which should shift nothing, yet its vacuum step lies 0.26 ± 0.05 V from that of the stack with no layer, for an unknown cause. So the zero of these shifts is unsure by about that much, and those from the blank were mostly more negative than the measured ones.", "threshold_shift_of_all_cells_V": {"mean": -0.343, "standard_error": 0.073, "cells": 127, "mean_from_the_stack_with_no_layer": -0.077}, "r2SCAN": {"vacuum_step_hafnia_less_silica_eV": -1.323, "slab_gap_eV": 1.844, "highest_filled_state_shares": {"O": 0.95, "Si": 0.0, "Hf": 0.04, "V": 0.0, "La": 0.0}, "lowest_empty_state_shares": {"O": 0.27, "Si": 0.0, "Hf": 0.04, "V": 0.69, "La": 0.0}, "threshold_shift_V": -0.221, "largest_force_left_eV_per_angstrom": 0.115, "dopants": {"La": {"effective_coordination_number": 5.01, "oxygen_bond_angstrom": 2.401, "share_of_its_oxygens_on_Si": 0.44, "share_of_its_oxygens_on_Hf": 0.78}, "V": {"effective_coordination_number": 4.05, "oxygen_bond_angstrom": 1.747, "share_of_its_oxygens_on_Si": 0.16, "share_of_its_oxygens_on_Hf": 0.72}}, "Si_O_Si_bridges": 43, "oxygens_on_one_Si": 10, "O_O_bonds": 0}, "structure_from_the_learned_potentials": {"cell_angstrom": [10.5, 10.5, 30.0], "elements": "O Si Si Si O O O Si O O O O O O O Si O O Si Si O O Si O O Si O O Si O Si O Si O Si O O O Si O O O O O Si Si O O O Si O O O O Si O O Si O O O O O Si O Si O Si Si Si O O O O O Hf O Hf O O Hf Hf Hf Hf Hf O O O Hf O O O O Hf O Hf O O O O O O O O O O O O O Hf O Hf Hf O Hf Hf O O O O Hf Hf O O O Hf O O Hf O Hf Hf Hf O O O Hf O O O O Hf O O O O O O O O V O La O O O V O O V O V O O O La O V V O", "tags": "11101010011010101100010010001110100001111110111101101010100001010011101011112111111121212122222122121222122212212221111121112221112222112212212111111111111111111111111111", "positions_angstrom": [[0.14, 10.284, 12.341], [7.388, 8.951, 10.411], [3.686, 5.385, 12.26], [6.634, 8.382, 7.518], [5.003, 0.35, 10.995], [3.826, 2.789, 8.833], [0.648, 4.164, 12.332], [9.465, 2.589, 8.286], [0.504, 2.255, 7.822], [5.324, 3.824, 16.56], [0.795, 8.577, 10.325], [0.215, 10.23, 7.78], [6.283, 8.123, 11.195], [9.564, 5.928, 6.099], [5.705, 8.682, 13.621], [0.152, 10.073, 6.144], [6.434, 4.583, 14.195], [6.349, 2.438, 10.45], [8.408, 1.641, 5.849], [4.251, 2.934, 7.294], [5.741, 6.997, 7.52], [3.738, 0.922, 13.242], [5.97, 5.375, 7.441], [7.142, 5.053, 6.377], [7.388, 4.547, 11.499], [5.689, 0.572, 6.111], [8.088, 7.968, 6.975], [10.138, 7.206, 8.409], [5.902, 5.061, 15.682], [2.335, 6.09, 11.687], [7.257, 3.746, 10.065], [8.391, 1.663, 7.484], [3.198, 3.364, 10.211], [6.766, 9.087, 8.96], [2.854, 0.858, 6.157], [1.548, 0.157, 5.485], [4.211, 0.313, 5.441], [0.926, 0.728, 9.969], [10.157, 7.509, 9.975], [7.401, 6.671, 13.06], [4.162, 4.329, 11.101], [2.614, 9.944, 11.431], [1.79, 4.177, 9.991], [4.683, 4.481, 6.994], [1.04, 9.991, 11.062], [6.047, 7.485, 12.648], [5.091, 0.681, 17.791], [8.705, 2.883, 9.774], [3.076, 2.492, 6.232], [6.423, 1.065, 11.311], [10.416, 6.072, 10.672], [6.43, 4.784, 8.877], [8.768, 8.142, 10.479], [9.149, 4.119, 7.89], [7.545, 5.05, 13.072], [2.651, 0.53, 7.767], [4.838, 6.444, 12.497], [9.586, 7.378, 6.876], [9.504, 0.503, 5.451], [8.792, 3.213, 5.45], [6.974, 1.133, 5.261], [2.914, 2.057, 11.096], [6.045, 9.573, 6.606], [3.572, 0.706, 11.655], [5.433, 1.809, 7.148], [8.686, 4.574, 6.396], [10.353, 2.298, 13.975], [10.44, 3.901, 13.764], [1.132, 5.139, 11.154], [1.196, 0.878, 8.401], [7.625, 10.488, 10.935], [10.424, 8.464, 5.978], [6.137, 2.795, 18.897], [2.244, 6.973, 14.717], [9.812, 2.09, 19.25], [6.632, 3.836, 20.476], [10.206, 1.342, 22.924], [1.462, 1.694, 18.535], [1.872, 8.64, 17.224], [6.616, 5.57, 19.386], [5.27, 0.008, 14.246], [8.229, 6.327, 18.072], [10.298, 6.988, 20.492], [7.062, 9.237, 20.599], [6.706, 5.121, 24.313], [3.251, 2.599, 19.192], [4.958, 9.073, 24.677], [5.111, 7.641, 21.077], [4.958, 7.705, 23.207], [3.654, 9.818, 15.283], [3.202, 3.87, 22.727], [6.706, 6.589, 22.918], [10.21, 3.87, 22.73], [10.206, 5.119, 24.316], [3.204, 1.341, 22.922], [10.186, 3.725, 20.524], [4.953, 3.824, 24.677], [1.459, 9.07, 24.679], [9.11, 10.055, 20.471], [10.205, 6.589, 22.922], [8.393, 10.137, 17.689], [1.458, 3.823, 24.689], [1.455, 1.012, 24.739], [8.456, 1.016, 24.738], [1.393, 2.596, 21.076], [8.453, 6.268, 24.736], [6.713, 3.868, 22.73], [4.957, 1.014, 24.731], [4.953, 2.83, 21.13], [4.957, 2.455, 23.206], [6.714, 9.118, 22.724], [3.298, 8.986, 20.56], [1.456, 7.704, 23.204], [1.455, 6.266, 24.736], [8.457, 7.706, 23.205], [10.477, 9.056, 17.142], [5.719, 8.821, 16.804], [7.308, 10.092, 15.163], [9.912, 7.585, 18.646], [1.557, 7.987, 20.983], [10.206, 10.366, 24.31], [2.761, 4.061, 20.52], [0.204, 0.016, 18.46], [5.096, 10.097, 20.754], [3.208, 6.59, 22.922], [6.709, 10.37, 24.309], [10.208, 9.119, 22.723], [8.33, 2.977, 21.081], [4.826, 1.299, 19.634], [7.035, 5.741, 16.607], [1.456, 2.457, 23.213], [8.458, 2.459, 23.211], [3.205, 10.366, 24.308], [8.461, 3.824, 24.688], [4.569, 6.019, 15.536], [8.491, 7.708, 21.147], [3.205, 5.119, 24.314], [6.71, 1.341, 22.919], [4.175, 5.484, 19.932], [4.958, 6.266, 24.739], [8.46, 9.073, 24.68], [3.619, 9.623, 17.215], [3.206, 9.118, 22.722], [1.129, 5.311, 20.845], [2.237, 5.175, 16.854], [9.758, 5.104, 17.203], [7.145, 0.59, 19.655], [8.964, 4.568, 13.659], [5.307, 1.552, 15.473], [8.492, 7.898, 16.554], [2.861, 5.603, 15.152], [9.167, 5.34, 19.809], [8.963, 0.489, 13.667], [2.487, 0.837, 17.04], [4.069, 7.992, 18.828], [3.287, 4.648, 13.668], [8.896, 0.581, 19.196], [2.901, 0.047, 19.465], [1.089, 3.849, 18.817], [5.97, 2.216, 16.909], [7.541, 2.128, 16.648], [7.321, 9.197, 16.602], [10.448, 10.096, 15.413], [6.617, 1.149, 12.92], [6.815, 7.935, 19.048], [1.792, 0.966, 14.879], [0.836, 4.526, 14.984], [5.21, 6.826, 19.56], [0.728, 4.295, 16.965], [0.727, 2.57, 16.734]]}, "structure_after_r2SCAN": {"cell_angstrom": [10.5, 10.5, 30.0], "elements": "O Si Si Si O O O Si O O O O O O O Si O O Si Si O O Si O O Si O O Si O Si O Si O Si O O O Si O O O O O Si Si O O O Si O O O O Si O O Si O O O O O Si O Si O Si Si Si O O O O O Hf O Hf O O Hf Hf Hf Hf Hf O O O Hf O O O O Hf O Hf O O O O O O O O O O O O O Hf O Hf Hf O Hf Hf O O O O Hf Hf O O O Hf O O Hf O Hf Hf Hf O O O Hf O O O O Hf O O O O O O O O V O La O O O V O O V O V O O O La O V V O", "tags": "11101010011010101100010010001110100001111110111101101010100001010011101011112111111121212122222122121222122212212221111121112221112222112212212111111111111111111111111111", "positions_angstrom": [[0.399, 10.326, 12.385], [7.471, 9.046, 10.381], [3.795, 5.451, 12.196], [6.634, 8.382, 7.518], [5.12, 0.392, 10.864], [3.826, 2.789, 8.833], [0.782, 4.257, 12.343], [9.465, 2.589, 8.286], [0.504, 2.255, 7.822], [5.451, 3.878, 16.481], [0.846, 8.602, 10.319], [0.215, 10.23, 7.78], [6.398, 8.392, 11.348], [9.564, 5.928, 6.099], [5.736, 8.59, 13.803], [0.152, 10.073, 6.144], [6.558, 4.662, 14.174], [6.387, 2.516, 10.459], [8.408, 1.641, 5.849], [4.251, 2.934, 7.294], [5.741, 6.997, 7.52], [3.922, 0.842, 13.176], [5.97, 5.375, 7.441], [7.142, 5.053, 6.377], [7.486, 4.609, 11.477], [5.689, 0.572, 6.111], [8.088, 7.968, 6.975], [10.138, 7.206, 8.409], [6.031, 5.157, 15.659], [2.45, 6.16, 11.612], [7.303, 3.799, 10.055], [8.391, 1.663, 7.484], [3.239, 3.366, 10.222], [6.766, 9.087, 8.96], [2.854, 0.858, 6.157], [1.548, 0.157, 5.485], [4.211, 0.313, 5.441], [0.971, 0.744, 9.974], [10.204, 7.54, 9.967], [7.526, 6.74, 13.019], [4.222, 4.337, 11.081], [2.779, 9.928, 11.287], [1.839, 4.187, 9.994], [4.683, 4.481, 6.994], [1.186, 10.0, 11.041], [6.147, 7.547, 12.688], [5.221, 0.908, 17.839], [8.743, 2.901, 9.782], [3.076, 2.492, 6.232], [6.529, 1.101, 11.226], [10.489, 6.116, 10.676], [6.43, 4.784, 8.877], [8.81, 8.173, 10.459], [9.149, 4.119, 7.89], [7.66, 5.122, 13.041], [2.651, 0.53, 7.767], [4.991, 6.478, 12.359], [9.586, 7.378, 6.876], [9.504, 0.503, 5.451], [8.792, 3.213, 5.45], [6.974, 1.133, 5.261], [2.992, 2.06, 11.128], [6.045, 9.573, 6.606], [3.713, 0.694, 11.585], [5.433, 1.809, 7.148], [8.686, 4.574, 6.396], [10.513, 2.416, 13.991], [10.57, 4.019, 13.77], [1.229, 5.203, 11.132], [1.196, 0.878, 8.401], [7.773, 10.61, 10.769], [10.424, 8.464, 5.978], [6.279, 3.026, 18.925], [2.423, 7.132, 14.642], [9.993, 2.257, 19.322], [6.768, 4.108, 20.474], [10.358, 1.646, 22.934], [1.617, 1.904, 18.506], [2.033, 8.856, 17.229], [6.794, 5.829, 19.365], [5.459, 0.001, 14.247], [8.412, 6.448, 18.014], [10.444, 7.24, 20.484], [7.217, 9.489, 20.596], [6.858, 5.425, 24.322], [3.379, 2.864, 19.183], [5.109, 9.377, 24.687], [5.278, 7.916, 21.094], [5.109, 8.009, 23.216], [3.796, 9.968, 15.306], [3.354, 4.174, 22.736], [6.858, 6.892, 22.928], [10.361, 4.174, 22.739], [10.357, 5.423, 24.325], [3.356, 1.645, 22.931], [10.338, 3.959, 20.517], [5.105, 4.127, 24.687], [1.61, 9.373, 24.688], [9.303, 10.184, 20.393], [10.357, 6.893, 22.932], [8.542, 10.289, 17.609], [1.61, 4.126, 24.699], [1.607, 1.316, 24.749], [8.608, 1.32, 24.748], [1.566, 2.898, 21.106], [8.604, 6.571, 24.746], [6.865, 4.172, 22.739], [5.109, 1.318, 24.741], [5.088, 3.108, 21.144], [5.108, 2.759, 23.215], [6.865, 9.422, 22.733], [3.428, 9.26, 20.571], [1.607, 8.008, 23.214], [1.607, 6.57, 24.746], [8.608, 8.01, 23.214], [10.638, 9.212, 17.113], [5.903, 9.086, 16.768], [7.564, 10.107, 15.009], [10.062, 7.786, 18.626], [1.693, 8.264, 20.993], [10.358, 10.67, 24.319], [2.925, 4.343, 20.521], [0.34, 0.236, 18.359], [5.242, 10.375, 20.732], [3.36, 6.894, 22.932], [6.86, 10.673, 24.318], [10.36, 9.422, 22.732], [8.472, 3.256, 21.087], [4.933, 1.596, 19.654], [7.144, 5.851, 16.593], [1.607, 2.761, 23.223], [8.61, 2.763, 23.221], [3.357, 10.67, 24.318], [8.613, 4.128, 24.698], [4.704, 6.117, 15.5], [8.618, 7.951, 21.151], [3.357, 5.422, 24.323], [6.862, 1.644, 22.928], [4.401, 5.722, 19.974], [5.11, 6.57, 24.749], [8.611, 9.376, 24.689], [3.783, 9.838, 17.231], [3.357, 9.422, 22.731], [1.292, 5.577, 20.801], [2.382, 5.339, 16.81], [9.878, 5.258, 17.183], [7.367, 0.808, 19.608], [9.078, 4.64, 13.634], [5.692, 1.541, 15.464], [8.645, 7.994, 16.532], [2.993, 5.745, 15.102], [9.328, 5.576, 19.812], [9.146, 0.612, 13.562], [2.666, 1.048, 17.023], [4.197, 8.242, 18.852], [3.405, 4.766, 13.632], [9.085, 0.754, 19.15], [2.988, 0.323, 19.509], [1.204, 4.06, 18.785], [6.173, 2.328, 16.916], [7.771, 2.321, 16.811], [7.531, 9.337, 16.525], [10.602, 10.22, 15.371], [6.735, 1.098, 12.837], [6.9, 8.192, 19.067], [1.959, 1.034, 14.829], [0.947, 4.702, 14.966], [5.398, 7.117, 19.568], [0.874, 4.464, 16.942], [0.878, 2.751, 16.704]]}, "run_times": ["melt and quench of 2 cells with the learned potential PET-MAD, 64 runs (170 atoms): 3,049 to 9,246 s each on 4 vCPUs (AMD EPYC).", "r²SCAN relaxation, 128 runs (170 atoms): 120 to 1,245 s each on 16 vCPUs (AMD EPYC, Intel Xeon).", "HSE06 single point, 4 runs (170 atoms): 857 to 1,393 s each on 16 vCPUs (AMD EPYC, Intel Xeon)."]}